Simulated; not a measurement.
{"formula": "AuSBr", "space_group": "P2_1/c", "property": "electric field gradients and quadrupole couplings", "method": {"name": "r²SCAN+rVV10", "program": "dft", "known_error": "These runs use's own PAW data, which differ from the ground state's."}, "notes": ["The gradients are for atoms at rest. Vzz is the tensor's principal value of largest size. A coupling is the size of eQVzz/h, for the isotope's tabulated quadrupole moment Q (Stone, IAEA, INDC(NDS)-0833, 2021).", "Spin–orbit coupling is left out, which can move the gradients at and beside Au. In our tests it moved some heavy elements' by next to nothing, and Bi's in Bi₂Se₃ by over half.", "The remaining notes are on the crystal's structure and ground state.", "In our tests on compounds of Rh, Ir, Pd, Pt or Au with oxygen or a halogen, the gap in r²SCAN+rVV10 was typically 30 to 50% narrower than HSE06's, which may itself be too wide."], "caution": "The crystal's structure or ground state is in some doubt; see the notes after the results.", "structure": {"cell": {"a": 6.588, "b": 7.248, "c": 6.504, "beta": 107.22}, "sites": [["Au", "4e", 0.0323, 0.1254, 0.278], ["S", "4e", 0.1657, 0.6453, 0.9727], ["Br", "4e", 0.3242, 0.0892, 0.1117]], "relaxed_in": "r²SCAN+rVV10", "starting_structure": "a calculated one from the Alexandria database"}, "values": {"sites": {"Au": {"Vzz_1e21_V_per_m2": 9.62, "asymmetry": 0.3, "Vzz_axis": "at 72° to its shortest bond (to S)", "isotope": "197Au", "quadrupole_coupling_size_MHz": 127, "highest_NQR_line_MHz": 64.6}, "S": {"Vzz_1e21_V_per_m2": -8.93, "asymmetry": 0.09, "isotope": "33S", "quadrupole_coupling_size_MHz": 15.0, "highest_NQR_line_MHz": 7.5}, "Br": {"Vzz_1e21_V_per_m2": 47.8, "asymmetry": 0.05, "isotope": "79Br", "quadrupole_coupling_size_MHz": 356, "highest_NQR_line_MHz": 178}}}, "ground_state": {"method": "r²SCAN+rVV10", "program": "dft", "energy_above_hull_meV_per_atom": 18, "magnetic_order": "none"}, "notes_on_the_results": {"notes": ["By Löwdin's projections in the DFT code, Au's d orbitals hold 9.38 electrons, and dxy + dx²−y² − (dxz + dyz)/2 − dz² is −0.38, with z along the axis of Vzz. These counts move charge from anions to cations, so they compare only between sites with like neighbours, and to about 0.03 electron. A positive imbalance makes Vzz more positive, but uneven p orbitals, which aren't counted, often outweigh it.", "The gradient at Au is less sure than the known error says. Those of linear gold(I) were 11 to 38% too small, and those of square-planar gold(III) up to 1.9 mm/s off, most of all where the measured one is near zero.", "The remaining notes are on the crystal's structure and ground state.", "The crystal lies 18 meV per atom above another structure of this formula, one from our own calculations in space group R-3."]}, "run_times": {"this_property": ["r²SCAN+rVV10 single point with electric field gradients (12 atoms, 144 k-points): 34 s on 4 vCPUs (Intel Xeon).", "r²SCAN+rVV10 single point (12 atoms, 144 k-points): 16 s on 16 vCPUs (Intel Xeon).", "Together these used 6.5 vCPU-minutes."]}}